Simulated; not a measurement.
{"property": "adsorption energy", "adsorbate": "As(NMe2)3", "adsorbate_name": "tris(dimethylamino)arsine", "adsorbate_formula": "C6H18AsN3", "surface": "α-cristobalite SiO₂(101) with 4.9 single silanols per nm²", "series": ["Adsorption of compounds of As on α-cristobalite SiO₂(101) with 4.9 single silanols per nm², changing the ligands", "Adsorption of the compounds M(NMe2)3 on α-cristobalite SiO₂(101) with 4.9 single silanols per nm², changing the central atom M", "Adsorption of As(NMe2)3 on the metals, nitrides and oxides that meet in selective deposition, changing the surface"], "definition": "The energy of the slab with one adsorbate, less those of the relaxed clean slab and the free adsorbate, so that a negative one means binding. It has no zero-point, thermal or spin–orbit term.", "method": "Plane-wave PAW DFT, with a dipole correction and Gaussian smearing of 0.01 eV, extrapolated to none. r²SCAN+rVV10 relaxed the slabs at a cutoff of 570 eV with the Γ point. rev-vdW-DF2, RPBE-D3, HSE06-D3 and ωB97M-V are self-consistent single points on those structures, at 510 eV (570 for ωB97M-V). D3 is the dftd3 library's, with zero damping for RPBE and Becke–Johnson damping for HSE06. The free adsorbate is in a box, at Γ, relaxed from a conformer that the learned potential OrbMol chose. The DFT code's cutoffs are the middle of a smooth edge, and its single points have its search for lower electronic states. The slab's runs have no spin, and that with the adsorbate was tested for a magnetic state.", "slab": "The slab was cut from the bulk crystal, with two sheets of tetrahedra. Its lowest layers are held at the bulk's places, and their cut bonds are capped with H. Its top was annealed with the learned potential PET-MAD-S 1.6, and r²SCAN+rVV10 then chose among several forms. Its cell has 64 O, 32 Si and 16 H, and one adsorbate on one side, which is 0.61 per nm².", "search": "The learned potential PET-MAD with D3 and another learned potential proposed poses from 240 starts and 48 further moves. DFT took a few steps in 10 trials, and went on to relax 5. The search was for the whole molecule, and didn't look for its reactions, whose products may lie much lower. Starts were put in contact, so a barrier may lie between the gas and a structure here.", "known_errors": "Against 14 measured energies of small molecules on hydroxylated silica, r²SCAN+rVV10 failed our check. It missed them by 0.51 eV on average (95% of their mean), mostly binding too strongly, and changes between like cases by 0.30 eV (326%). The other methods' errors in the energies were 83% in rev-vdW-DF2, 78% in RPBE-D3, 101% in HSE06-D3 and 93% in ωB97M-V. All but one of those cases set a powder against the best site of a small patch of glass, which has deep hollows and strained Si. They leave out additions across a Si–O bond, by a rule made after the first results. On quartz, the one crystal, r²SCAN+rVV10's error was 5%. None of those adsorbates had As. In 76 adsorptions of molecules on silicon and, less often, its oxide and nitride, mostly weak ones, the mean differences from our values corrected to CCSD(T) were 8% (0.05 eV) for r²SCAN+rVV10, 10% for rev-vdW-DF2, 12% for ωB97M-V, 15% for RPBE-D3 and 17% for HSE06-D3. In 70 random cases, two searches that were at least as thorough as this one differed by over 0.05 eV in five (by up to 1.2 eV, or about 50%), and in a sixth only one of them found a minimum with the molecule whole. So a lower structure is missed in a few per cent or more. In 25 cases, 1.3 to 2 times the area moved the energy by 0.02 eV on average (1%), and 0.19 at most. In 27 cases on nine crystalline faces, a slab half as thick again moved it by 0.01 eV on average (1%) and 0.08 at most, but on rutile TiO₂(110) the thickness moved it by up to 0.3 eV (12%).", "adsorption_energy_eV": {"r²SCAN+rVV10": -0.99, "rev-vdW-DF2": -0.91, "RPBE-D3": -0.94, "HSE06-D3": -1.05, "ωB97M-V": -0.98}, "agreement": "The 5 functionals agree on the sign. They span 0.14 eV, or 14% of r²SCAN+rVV10's value.", "log10_of_the_desorption_rate_per_s": {"about": "Only an estimate, which takes the binding energy for the barrier. Its prefactor of 1e16 per second is assumed, and could be off by two or three powers of ten. Each 0.1 eV of error in the energy is about another, and r²SCAN+rVV10 mostly binds too strongly, so the true rate is probably higher, and may lie outside the range. A reaction may come first.", "150 °C": {"r²SCAN+rVV10": 4, "range_over_the_functionals": [3, 5]}, "300 °C": {"r²SCAN+rVV10": 7, "range_over_the_functionals": [7, 8]}}, "in_r²SCAN+rVV10": {"geometry": {"about": "A bond here is a distance within 0.4 Å of the sum of two covalent radii, or 0.3 Å with H.", "binding": "No atom of it is within bonding distance of the surface. It accepts 1 hydrogen bond.", "hydrogen_bonds_ang": [{"surface O–H···N": 1.57}], "height_of_its_lowest_C_over_the_outermost_O_ang": 1.42, "its_most_changed_bonds_free_and_adsorbed_ang": {"As–N": [[1.855, 1.936], [1.855, 1.824], [1.876, 1.871]], "C–N": [[1.448, 1.468], [1.447, 1.462], [1.457, 1.463], [1.456, 1.461]]}, "largest_move_in_the_slab_but_for_H_ang": {"O": 0.24}, "shortest_distance_to_its_periodic_images_ang": 6.34}, "parts_of_the_energy_eV": {"straining_the_slab": 0.28, "straining_the_adsorbate": 0.09, "between_its_periodic_images_without_the_slab": 0.0, "joining_the_two_in_those_shapes": -1.36}, "rVV10's_term_within_the_whole_eV": -0.45, "bader_charges_e": {"net_on_the_adsorbate's_atoms": 0.12, "at_its_closest_bonds_before_and_after": {"surface H (which had bonds to 1 O)": [0.62, 0.62], "adsorbate N (which had bonds to 2 C and 1 As)": [-1.23, -1.18]}}, "dipole_of_the_free_adsorbate_debye": 0.56, "shift_of_the_vacuum_level_on_adsorption_eV": -0.49, "other_relaxed_structures": [{"binding": "No atom of it is within bonding distance of the surface, and it has no ordinary hydrogen bond.", "energy_from_the_same_zero_eV": -0.67}], "structure": {"about": "In Å, from the slab's nearest atom, with z along the outward normal.", "cell_ang": [[12.857, 0.0, 0.0], [-2.052, 12.692, 0.0], [0.0, 0.0, 29.0]], "adsorbate": ["As 1.52 2.39 0.89", "C 3.91 2.99 2.23", "N 2.49 2.75 2.39", "C 2.02 2.75 3.76", "H 4.18 2.97 1.18", "H 4.19 3.97 2.64", "H 4.51 2.23 2.75", "H 2.50 1.96 4.35", "H 0.95 2.60 3.78", "H 2.25 3.71 4.24", "C -0.10 4.44 1.82", "N -0.12 3.00 1.56", "C -1.26 2.66 0.72", "H -0.98 4.69 2.43", "H 0.79 4.72 2.38", "H -0.14 5.04 0.90", "H -1.23 3.13 -0.27", "H -1.34 1.58 0.60", "H -2.18 3.01 1.22", "C 0.57 0.08 2.35", "N 1.06 0.52 1.04", "C 2.24 -0.26 0.64", "H -0.24 0.73 2.68", "H 0.17 -0.94 2.25", "H 1.36 0.07 3.10", "H 1.97 -1.32 0.57", "H 2.59 0.07 -0.33", "H 3.06 -0.17 1.37"], "nearest_atoms_of_the_slab": ["H 0.00 0.00 0.00", "O -0.64 -0.40 -0.72", "O 5.16 2.46 -1.10", "O 1.41 5.62 -1.12", "H 6.08 2.43 -0.81", "O -2.93 4.38 -2.12", "H 4.97 4.96 -0.65", "O 0.78 1.32 -2.14", "O 2.95 -3.64 -0.78", "O 3.33 1.42 -2.75", "O -0.40 4.56 -2.77", "H -4.16 1.75 -0.68", "H 2.33 5.59 -0.81", "O -1.81 1.07 -2.55", "O -4.53 2.63 -0.81", "O 1.95 -2.05 -2.55", "H 0.41 -3.71 -0.73", "Si -0.45 0.26 -2.17", "H -3.08 -0.83 -0.75", "O 4.53 -1.91 -2.10", "Si 3.27 -2.91 -2.20", "Si 1.87 2.04 -3.08", "O 4.57 5.83 -0.80", "Si -1.87 5.17 -3.06", "Si -4.19 3.38 -2.22", "Si 4.88 1.79 -2.56", "H 3.27 -4.55 -0.66", "Si 1.15 4.97 -2.59"]}}, "orbital_levels_from_the_vacuum_eV": {"about": "A thin slab's edges differ from a thick crystal's, and may be those of either face. An empty level within 1.2 eV of the vacuum is left out.", "r²SCAN+rVV10": {"clean_slab_over_the_whole_zone": {"highest_filled": -8.31, "lowest_empty": -1.59}, "free_adsorbate": {"highest_filled": -4.72}, "with_the_adsorbate_on_the_mesh": {"highest_filled": -5.08, "shares_of_those_on_the_adsorbate": [0.96]}}, "HSE06": {"clean_slab_over_the_whole_zone": {"highest_filled": -9.17, "lowest_empty": -1.4}, "free_adsorbate": {"highest_filled": -5.4}, "with_the_adsorbate_on_the_mesh": {"highest_filled": -5.68, "shares_of_those_on_the_adsorbate": [0.96]}}}, "runs_below": "They are those on the slab with its adsorbate, and any that ran out of memory. The references' had like inputs, and are left out with their warnings. The first steps were stopped after six on purpose, which the DFT code can call a failure.", "run_times": ["relaxations with a learned potential, and not DFT (140 atoms): 56 s on one shared H100.", "search for poses with the learned potential PET-MAD-S 1.6.0 and D3 (140 atoms): 1,842 s on 16 vCPUs (AMD EPYC).", "r²SCAN+rVV10 first steps from several poses in the DFT code, 3 runs (140 atoms): 234 to 515 s each on 8 vCPUs (AMD EPYC).", "r²SCAN+rVV10 relaxation, 5 runs (140 atoms): 233 to 396 s each on 8 vCPUs (AMD EPYC).", "run in the DFT code that needed more memory, 3 runs: 81 to 144 s each on 8 vCPUs (AMD EPYC).", "r²SCAN+rVV10 single point, 3 runs (140 atoms): 102 to 169 s each on 16 vCPUs (AMD EPYC, Intel Xeon).", "rev-vdW-DF2 and RPBE single points (140 atoms): 44 s on 8 vCPUs (AMD EPYC).", "HSE06 single point (140 atoms): 16 s on one H200.", "ωB97M-V single point (140 atoms): 21 s on one H200."]}